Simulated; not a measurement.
{"formula": "VSi2", "space_group": "P6_222", "property": "electron–phonon coupling and superconductivity", "method": {"name": "An attempt at harmonic phonons and their coupling to the electrons by linear response in r²SCAN, without spin–orbit coupling, and then at the isotropic Eliashberg equations, with an assumed μ* of 0.13, the conventional value (arXiv:cond-mat/9604124), which we take at the phonons' root mean square energy", "program": "dft", "known_error": "In our tests on 39 superconductors it gave 0.3 to 5.5 times the measured transition temperature, and typically 1.3 times, on 20 its λ was typically 1.5 times the value inferred from experiment, and a few metals that hardly superconduct, or don't, got transitions of up to 12 K."}, "notes": ["The DFT code relaxed the crystal again in r²SCAN, where its volume is the same. Linear response gave its harmonic phonons and their coupling to the electrons, on a mesh that stands for a supercell 13 Å wide. The electrons' smearing of 0.4 eV, with which the phonons were calculated, can hide a weak charge-density wave. For the sums over the Fermi surface, the phonons and their coupling were interpolated onto a much denser mesh.", "In our test, V and two compounds of Ni got three to five times their measured transitions, and other crystals that are rich in V, Cr or Ni may too."], "caution": "Some of these results are doubtful; see the notes after them.", "values": {"electron_phonon_coupling_lambda": null, "superconducting_temperature_K": null}, "structure": {"cell": {"a": 4.53, "c": 6.325}, "sites": [["V", "3c", 0.5, 0, 0], ["Si", "6i", 0.1626, 0.3252, 0]], "relaxed_in": "r²SCAN", "starting_structure": "a calculated one from the Materials Project"}, "ground_state": {"method": "r²SCAN", "program": "dft", "energy_above_hull_meV_per_atom": 0, "magnetic_order": "ferromagnetic", "kind_of_order_is_decided_in_this_method": false}, "notes_on_the_results": {"notes": ["No value is given. The ground state has moments, which a run in PBEsol didn't keep, and this calculation is of the crystal without them.", "The run's numbers follow all the same. They may be far off.", "Coupling: λ = 0.40, with 0.64 states per eV per atom at r²SCAN's Fermi level. The density of states is averaged over much less than 0.1 eV, and a mean over that range differs from it. The phonons that couple have a logarithmic mean of 34.7 meV and a root mean square of 37.8 meV, so λ⟨ω²⟩ = 566 meV². That product goes inversely as the mass of the atoms that move, so it weighs light atoms most, and compares the strength of scattering only between crystals of like masses. The highest phonon is 58.3 meV.", "Phonons under 34.8 meV give half of λ. By wavevector, the 37% of the zone that couples most strongly gives half. The three lowest of the 27 branches give 15%. By the atoms that move, V gives 0.14 and Si gives 0.25.", "Transition: the isotropic Eliashberg equations give 0.60 K with an assumed repulsion of μ* = 0.13 at the phonons' root mean square energy, 1.5 K with 0.10 and 0.18 K with 0.16. McMillan's formula gives 0.68 K, and Allen and Dynes's 0.69 K.", "The anisotropic equations, which let the gap vary over the Fermi surface as it can in a clean crystal, and follow the density of states away from the Fermi level, give 0.62 K. At a quarter of that temperature, the middle 90% of the states at the Fermi level have gaps of 0.071 to 0.104 meV, a spread of 36% of their mean. With a transition under 1 K, that spread is unsure, and isn't among the values.", "The coupling makes the electrons 1 + λ = 1.40 times as heavy, and with that their heat capacity over the temperature is γ = 6.30 mJ/(mol K²) per formula unit. The bands alone give a plasma energy of E = 2.8 eV and a Fermi speed of v = 0.24 × 10⁶ m/s, in the mean over directions. Without defects, the London penetration depth is then ħc√(1 + λ)/E = 82 nm. Mitrović's fit gives a superconducting gap of Δ = 0.0916 meV for the isotropic transition, and so a coherence length of ħv/(πΔ(1 + λ)) = 401 nm.", "With an eighth of the points on the mesh for the Fermi surface, λ comes out 3% higher, and the transition 0.1 K higher. The full mesh's density of states is within 3% of the converged one. The phonons' own mesh wasn't refined. At q = (0.5, 0, 0) and q = (0.5, 0, 0.5) in the reciprocal axes of the cell that is given, where a distortion would double the primitive cell, the phonons are merely interpolated, so an instability there could be missed.", "The Fermi level lies on a narrow peak, where the density of states is 31% above its mean over about 0.2 eV either way. The smeared phonons don't feel that peak, and scattering would wash it out, so λ may be too high.", "The remaining notes are on the crystal's structure and ground state.", "The magnetic order is undecided, since the lowest states are too close to rank with confidence. DFT often gives a metal weak moments that the real one lacks, so this one's may not be real."]}, "run_times": {"this_property": ["r²SCAN single point, 2 runs (9 atoms): 7 s (100 k-points) and 13 s (968 k-points) on 4 vCPUs (AMD EPYC).", "r²SCAN relaxation (9 atoms, 384 k-points, 2 steps): 11 s on 4 vCPUs (AMD EPYC).", "r²SCAN DFPT electron–phonon coupling with its ground state, Boltzmann resistivity and Eliashberg equations (9 atoms, 486 k-points, 18-point q-mesh, 9,216-point fine k- and q-mesh): 50 min on 60 vCPUs (Intel Xeon).", "Together these used 50 vCPU-hours."]}}